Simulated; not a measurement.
{"series": "the step X–F + H₂O → X–OH + HF (X is the site's own atom), at the dangling bonds in a stack of HfSiO₄ on Si(001)", "what_changes": "the site", "about": "These values are gathered from the members' own records, and the series may have further members that aren't given here. A pair of members is compared in the methods that have both. The methods disagree on it if two put it in opposite orders, each by more than any stated margin, and it's otherwise too close to tell if one is within that margin. Signs are counted likewise. A percentage is null where the mean size is within the margin. Agreement between methods doesn't show that they're right.", "quantities": [{"quantity": "the barrier from the start, in eV", "methods_and_checks": ["Plane-wave PAW DFT, with waves that fade out about a cutoff of 510 eV and end at 561, the one k-point (¼, ¼, ¼) and 0.01 eV of Gaussian smearing. A learned potential proposed each route, and r²SCAN and HSE06 each relaxed its ends and its elastic band, unless a member's note says otherwise. The other hybrids are single points on HSE06's path, and the other functionals on r²SCAN's. Each member has its own lowest route, so the partner atoms can differ, as well as what the series changes. A route has a start and an end. Each is this route's own local minimum, with the reactants or the products side by side, and their lowest form can lie well under it. A site alone was relaxed once from the clean stack's structure, with no search for lower forms. Against 10 measured activation energies of H₂'s reaction with dangling bonds and of the H's loss, with zero-point terms, HSE06 was 0.35 eV off on average (16% of their size). That missed our marks, but beat predicting no change between like cases. The others' mean misses were: HISS 0.36 eV (17%), r²SCAN 0.39 eV (18%). At the Si and Ge of a channel, its barriers counted from H₂ in the gas were on average 0.33 eV too low (21%), and its energies to free an H atom 0.48 eV too high (18%). Some of the measured barriers count from H₂ dissolved in the oxide, which could move that first error by 0.1 eV (6%) either way. Those are all in Si, SiGe, SiC or SiO₂, and no other material's, passivant's or step's energy was checked."], "members": [{"member": "a dangling bond on Si, backed by three Si, at H126, 0.5 Å into the Si from interface 2, the lower (001) face of Si under HfSiO₄", "note": "In HSE06 and r²SCAN the program warned that an end may lie above its minimum, which would make the barrier from it too low.", "HSE06": 0.57, "HISS": 0.63, "r²SCAN": 0.58, "r²SCAN+rVV10": 0.58, "RPBE": 0.45}, {"member": "a dangling bond on Si, backed by two Si and one O, at H120, 0.6 Å into the Si from interface 2, the lower (001) face of Si under HfSiO₄", "HSE06": 1.94, "HISS": 2.1, "r²SCAN": 1.95, "r²SCAN+rVV10": 1.95, "RPBE": 1.71}], "agreement": {"margin": 0.05, "all methods": {"on_each_member's_sign": {"agree": 2, "disagree": 0}, "on_each_pair's_order": {"agree": 1, "disagree": 0}}, "HISS against HSE06": {"on_each_member's_sign": {"agree": 2, "disagree": 0}, "on_each_pair's_order": {"agree": 1, "disagree": 0}, "mean_difference": 0.11, "mean_absolute_difference_as_percent_of_the_mean_size": 8.8, "mean_absolute_difference_in_changes_between_members_as_percent_of_their_mean_size": 7.3}, "r²SCAN against HSE06": {"on_each_member's_sign": {"agree": 2, "disagree": 0}, "on_each_pair's_order": {"agree": 1, "disagree": 0}, "mean_difference": 0.01, "mean_absolute_difference_as_percent_of_the_mean_size": 0.8, "mean_absolute_difference_in_changes_between_members_as_percent_of_their_mean_size": 0.0}, "r²SCAN+rVV10 against HSE06": {"on_each_member's_sign": {"agree": 2, "disagree": 0}, "on_each_pair's_order": {"agree": 1, "disagree": 0}, "mean_difference": 0.01, "mean_absolute_difference_as_percent_of_the_mean_size": 0.8, "mean_absolute_difference_in_changes_between_members_as_percent_of_their_mean_size": 0.0}, "RPBE against HSE06": {"on_each_member's_sign": {"agree": 2, "disagree": 0}, "on_each_pair's_order": {"agree": 1, "disagree": 0}, "mean_difference": -0.175, "mean_absolute_difference_as_percent_of_the_mean_size": 13.9, "mean_absolute_difference_in_changes_between_members_as_percent_of_their_mean_size": 8.0}}}, {"quantity": "the reverse barrier, in eV", "methods_and_checks": ["Plane-wave PAW DFT, with waves that fade out about a cutoff of 510 eV and end at 561, the one k-point (¼, ¼, ¼) and 0.01 eV of Gaussian smearing. A learned potential proposed each route, and r²SCAN and HSE06 each relaxed its ends and its elastic band, unless a member's note says otherwise. The other hybrids are single points on HSE06's path, and the other functionals on r²SCAN's. Each member has its own lowest route, so the partner atoms can differ, as well as what the series changes. A route has a start and an end. Each is this route's own local minimum, with the reactants or the products side by side, and their lowest form can lie well under it. A site alone was relaxed once from the clean stack's structure, with no search for lower forms. Against 10 measured activation energies of H₂'s reaction with dangling bonds and of the H's loss, with zero-point terms, HSE06 was 0.35 eV off on average (16% of their size). That missed our marks, but beat predicting no change between like cases. The others' mean misses were: HISS 0.36 eV (17%), r²SCAN 0.39 eV (18%). At the Si and Ge of a channel, its barriers counted from H₂ in the gas were on average 0.33 eV too low (21%), and its energies to free an H atom 0.48 eV too high (18%). Some of the measured barriers count from H₂ dissolved in the oxide, which could move that first error by 0.1 eV (6%) either way. Those are all in Si, SiGe, SiC or SiO₂, and no other material's, passivant's or step's energy was checked."], "members": [{"member": "a dangling bond on Si, backed by three Si, at H126, 0.5 Å into the Si from interface 2, the lower (001) face of Si under HfSiO₄", "note": "In HSE06 and r²SCAN the program warned that an end may lie above its minimum, which would make the barrier from it too low.", "HSE06": 0.64, "HISS": 0.67, "r²SCAN": 0.61, "r²SCAN+rVV10": 0.6, "RPBE": 0.56}, {"member": "a dangling bond on Si, backed by two Si and one O, at H120, 0.6 Å into the Si from interface 2, the lower (001) face of Si under HfSiO₄", "HSE06": 1.05, "HISS": 1.09, "r²SCAN": 1.03, "r²SCAN+rVV10": 1.02, "RPBE": 0.96}], "agreement": {"margin": 0.05, "all methods": {"on_each_member's_sign": {"agree": 2, "disagree": 0}, "on_each_pair's_order": {"agree": 1, "disagree": 0}}, "HISS against HSE06": {"on_each_member's_sign": {"agree": 2, "disagree": 0}, "on_each_pair's_order": {"agree": 1, "disagree": 0}, "mean_difference": 0.035, "mean_absolute_difference_as_percent_of_the_mean_size": 4.1, "mean_absolute_difference_in_changes_between_members_as_percent_of_their_mean_size": 2.4}, "r²SCAN against HSE06": {"on_each_member's_sign": {"agree": 2, "disagree": 0}, "on_each_pair's_order": {"agree": 1, "disagree": 0}, "mean_difference": -0.025, "mean_absolute_difference_as_percent_of_the_mean_size": 3.0, "mean_absolute_difference_in_changes_between_members_as_percent_of_their_mean_size": 2.4}, "r²SCAN+rVV10 against HSE06": {"on_each_member's_sign": {"agree": 2, "disagree": 0}, "on_each_pair's_order": {"agree": 1, "disagree": 0}, "mean_difference": -0.035, "mean_absolute_difference_as_percent_of_the_mean_size": 4.1, "mean_absolute_difference_in_changes_between_members_as_percent_of_their_mean_size": 2.4}, "RPBE against HSE06": {"on_each_member's_sign": {"agree": 2, "disagree": 0}, "on_each_pair's_order": {"agree": 1, "disagree": 0}, "mean_difference": -0.085, "mean_absolute_difference_as_percent_of_the_mean_size": 10.1, "mean_absolute_difference_in_changes_between_members_as_percent_of_their_mean_size": 2.4}}}, {"quantity": "the reaction energy, in eV", "methods_and_checks": ["Plane-wave PAW DFT, with waves that fade out about a cutoff of 510 eV and end at 561, the one k-point (¼, ¼, ¼) and 0.01 eV of Gaussian smearing. A learned potential proposed each route, and r²SCAN and HSE06 each relaxed its ends and its elastic band, unless a member's note says otherwise. The other hybrids are single points on HSE06's path, and the other functionals on r²SCAN's. Each member has its own lowest route, so the partner atoms can differ, as well as what the series changes. A route has a start and an end. Each is this route's own local minimum, with the reactants or the products side by side, and their lowest form can lie well under it. A site alone was relaxed once from the clean stack's structure, with no search for lower forms. Against 10 measured activation energies of H₂'s reaction with dangling bonds and of the H's loss, with zero-point terms, HSE06 was 0.35 eV off on average (16% of their size). That missed our marks, but beat predicting no change between like cases. The others' mean misses were: HISS 0.36 eV (17%), r²SCAN 0.39 eV (18%). At the Si and Ge of a channel, its barriers counted from H₂ in the gas were on average 0.33 eV too low (21%), and its energies to free an H atom 0.48 eV too high (18%). Some of the measured barriers count from H₂ dissolved in the oxide, which could move that first error by 0.1 eV (6%) either way. Those are all in Si, SiGe, SiC or SiO₂, and no other material's, passivant's or step's energy was checked."], "members": [{"member": "a dangling bond on Si, backed by three Si, at H126, 0.5 Å into the Si from interface 2, the lower (001) face of Si under HfSiO₄", "note": "In HSE06 and r²SCAN the program warned that an end may lie above its minimum, which would make the barrier from it too low.", "HSE06": -0.07, "HISS": -0.04, "r²SCAN": -0.03, "r²SCAN+rVV10": -0.02, "RPBE": -0.11}, {"member": "a dangling bond on Si, backed by two Si and one O, at H120, 0.6 Å into the Si from interface 2, the lower (001) face of Si under HfSiO₄", "HSE06": 0.89, "HISS": 1.01, "r²SCAN": 0.92, "r²SCAN+rVV10": 0.93, "RPBE": 0.76}], "agreement": {"margin": 0.05, "all methods": {"on_each_member's_sign": {"agree": 1, "disagree": 0, "too_close_to_tell": 1}, "on_each_pair's_order": {"agree": 1, "disagree": 0}}, "HISS against HSE06": {"on_each_member's_sign": {"agree": 1, "disagree": 0, "too_close_to_tell": 1}, "on_each_pair's_order": {"agree": 1, "disagree": 0}, "mean_difference": 0.075, "mean_absolute_difference_as_percent_of_the_mean_size": 15.6, "mean_absolute_difference_in_changes_between_members_as_percent_of_their_mean_size": 9.4}, "r²SCAN against HSE06": {"on_each_member's_sign": {"agree": 1, "disagree": 0, "too_close_to_tell": 1}, "on_each_pair's_order": {"agree": 1, "disagree": 0}, "mean_difference": 0.035, "mean_absolute_difference_as_percent_of_the_mean_size": 7.3, "mean_absolute_difference_in_changes_between_members_as_percent_of_their_mean_size": 1.0}, "r²SCAN+rVV10 against HSE06": {"on_each_member's_sign": {"agree": 1, "disagree": 0, "too_close_to_tell": 1}, "on_each_pair's_order": {"agree": 1, "disagree": 0}, "mean_difference": 0.045, "mean_absolute_difference_as_percent_of_the_mean_size": 9.4, "mean_absolute_difference_in_changes_between_members_as_percent_of_their_mean_size": 1.0}, "RPBE against HSE06": {"on_each_member's_sign": {"agree": 2, "disagree": 0}, "on_each_pair's_order": {"agree": 1, "disagree": 0}, "mean_difference": -0.085, "mean_absolute_difference_as_percent_of_the_mean_size": 17.7, "mean_absolute_difference_in_changes_between_members_as_percent_of_their_mean_size": 9.4}}}, {"quantity": "the top's height over the separated reactants, with the site neutral, any molecule in the gas and any carrier at the band edge of Si, in eV", "methods_and_checks": ["Plane-wave PAW DFT, with waves that fade out about a cutoff of 510 eV and end at 561, the one k-point (¼, ¼, ¼) and 0.01 eV of Gaussian smearing. A learned potential proposed each route, and r²SCAN and HSE06 each relaxed its ends and its elastic band, unless a member's note says otherwise. The other hybrids are single points on HSE06's path, and the other functionals on r²SCAN's. Each member has its own lowest route, so the partner atoms can differ, as well as what the series changes. A route has a start and an end. Each is this route's own local minimum, with the reactants or the products side by side, and their lowest form can lie well under it. A site alone was relaxed once from the clean stack's structure, with no search for lower forms. Against 10 measured activation energies of H₂'s reaction with dangling bonds and of the H's loss, with zero-point terms, HSE06 was 0.35 eV off on average (16% of their size). That missed our marks, but beat predicting no change between like cases. The others' mean misses were: HISS 0.36 eV (17%), r²SCAN 0.39 eV (18%). At the Si and Ge of a channel, its barriers counted from H₂ in the gas were on average 0.33 eV too low (21%), and its energies to free an H atom 0.48 eV too high (18%). Some of the measured barriers count from H₂ dissolved in the oxide, which could move that first error by 0.1 eV (6%) either way. Those are all in Si, SiGe, SiC or SiO₂, and no other material's, passivant's or step's energy was checked."], "members": [{"member": "a dangling bond on Si, backed by three Si, at H126, 0.5 Å into the Si from interface 2, the lower (001) face of Si under HfSiO₄", "note": "In HSE06 and r²SCAN the program warned that an end may lie above its minimum, which would make the barrier from it too low.", "HSE06": 0.67, "HISS": 0.66, "r²SCAN": 0.44, "r²SCAN+rVV10": 0.22, "RPBE": 1.04}, {"member": "a dangling bond on Si, backed by two Si and one O, at H120, 0.6 Å into the Si from interface 2, the lower (001) face of Si under HfSiO₄", "HSE06": 1.45, "HISS": 1.46, "r²SCAN": 1.2, "r²SCAN+rVV10": 0.96, "RPBE": 1.88}], "agreement": {"margin": 0.05, "all methods": {"on_each_member's_sign": {"agree": 2, "disagree": 0}, "on_each_pair's_order": {"agree": 1, "disagree": 0}}, "HISS against HSE06": {"on_each_member's_sign": {"agree": 2, "disagree": 0}, "on_each_pair's_order": {"agree": 1, "disagree": 0}, "mean_difference": 0.0, "mean_absolute_difference_as_percent_of_the_mean_size": 0.9, "mean_absolute_difference_in_changes_between_members_as_percent_of_their_mean_size": 2.6}, "r²SCAN against HSE06": {"on_each_member's_sign": {"agree": 2, "disagree": 0}, "on_each_pair's_order": {"agree": 1, "disagree": 0}, "mean_difference": -0.24, "mean_absolute_difference_as_percent_of_the_mean_size": 22.6, "mean_absolute_difference_in_changes_between_members_as_percent_of_their_mean_size": 2.6}, "r²SCAN+rVV10 against HSE06": {"on_each_member's_sign": {"agree": 2, "disagree": 0}, "on_each_pair's_order": {"agree": 1, "disagree": 0}, "mean_difference": -0.47, "mean_absolute_difference_as_percent_of_the_mean_size": 44.3, "mean_absolute_difference_in_changes_between_members_as_percent_of_their_mean_size": 5.1}, "RPBE against HSE06": {"on_each_member's_sign": {"agree": 2, "disagree": 0}, "on_each_pair's_order": {"agree": 1, "disagree": 0}, "mean_difference": 0.4, "mean_absolute_difference_as_percent_of_the_mean_size": 37.7, "mean_absolute_difference_in_changes_between_members_as_percent_of_their_mean_size": 7.7}}}]}